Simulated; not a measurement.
{"subject": "Segregation of Ru in place of Sc to the coincidence interface of Al3Sc(111) with N-terminated wurtzite AlN(000-1)", "series": ["Guests in place of Sc at the coincidence interface of Al3Sc(111) with N-terminated wurtzite AlN(000-1), in which the guest changes", "Ru in place of Sc at the interfaces of Al3Sc (L12), in which the other material or the faces that meet changes"], "method": "Plane-wave PAW r²SCAN, at a cutoff of 510 eV, with no spin–orbit coupling, zero-point energy or entropy. The periodic cell has 212 sites and one guest for every 1.16 nm² of the interface, 11.6 Å from its images. Its size is fixed, and its second interface, whose atoms are held, is 16.5 Å away across the Al3Sc. The learned potential PET-MAD proposed forms at the interface from 38 starts. r²SCAN relaxed 9 of those forms, mostly the likeliest to be lowest. The perfect crystal, in a cell of 108 sites, was searched likewise. Throughout, the perfect crystal included, the guest replaces one Sc atom. It may prefer another sort of site, which isn't compared here. A guest beside a vacancy wasn't tried, and a large one may lie lower there. Nor was it tried on the sites of the AlN or inside that, where it may lie lower. Relaxations ran to 0.015 eV/Å, looser than the program's default, on 4 k-points with a Gaussian smearing of 0.25 eV. Each energy is a single point on 20 k-points, at a smearing of 0.15 eV, with a search for lower electronic states, extrapolated to no smearing. In those the program solves a few k-points and interpolates to the rest, which isn't its default, and the search's trials take a coarser mesh. The other cells' meshes are about as dense. The other methods are such single points on r²SCAN's lowest structures, scaled to their own volume of Al3Sc: PBEsol (480 eV, lengths × 0.9961) and RPBE (480 eV, lengths × 1.0128). Neighbours are an element's atoms up to 1.25 times as far as its nearest. A segregation energy is a form's energy less that of the guest's lowest form in the perfect crystal, so a negative one means that the interface binds it. Whether the guest would dissolve or precipitate isn't tested.", "known_errors": "In our tests on 6 cases at interfaces, twice the area moved the lowest segregation energy by 0.04 eV on average (8% of the mean size, and at most 0.11 eV), and the change in the work of separation by 0.07 eV on average (8% of the mean size, and at most 0.18 eV). Harder searches on other potentials found a form over 0.05 eV lower, in the bulk or at the interface, in none of 20 random cases, and on the faces in 4 of 20. None of those tests had a compound wire or SiO2. ", "lab_check": "Too few measurements could be compared to pass or fail our segregation energies at interfaces. Against the only one, a loosely measured enthalpy at Al's interface with Al₂O₃, r²SCAN bound the guest too weakly, by 57% of the measured size.", "clean_interface": {"method": "r²SCAN", "surface_cells_of_wire_and_partner": [4, 13], "angle_between_their_shortest_lattice_vectors_deg": 13.9, "wire_strain_percent": 0, "partner_principal_strains_percent": [3.2, 3.2], "wire_thickness_A": 16.5, "partner_thickness_A": 10.2, "wire_atoms_in_a_full_layer": 16, "wire_atoms_added_at_the_interface": 12, "wires_outer_layers": [{"atoms": 13, "spacing_from_the_partners_first_layer_A": 1.99}], "pairs_across_the_interface": {"Al-Al": {"shortest_A": 2.93}, "Al-N": {"shortest_A": 1.93, "within_2.3_A": {"pairs_per_nm2": 7.8, "mean_A": 1.95}}, "Sc-Al": {"shortest_A": 3.04, "within_3.49_A": {"pairs_per_nm2": 10.4, "mean_A": 3.22}}, "Sc-N": {"shortest_A": 2.09, "within_2.89_A": {"pairs_per_nm2": 3.5, "mean_A": 2.11}}}, "work_of_separation_J_m2": 3.52, "parted_face": "The faces keep the interface's own arrangement or number of atoms, so they aren't both perfect.", "work_of_adhesion_against_a_perfect_face_J_m2": 3.15, "work_of_parting_one_layer_within_the_wire_J_m2": 1.97, "found_by": "learned potentials' searches over translations and the number of the wire's formula units, with the lowest forms relaxed in r²SCAN. The orientation and termination were chosen, and the interface was kept sharp.", "antisites": "Unlike atoms of the wire have changed places beside the clean interface, so some may lie on the other element's sites. Sites here are named by their atoms in the clean cell. So a guest or vacancy in such an atom's place is really on the other sublattice, and its binding includes that antisite's removal, while the other element in its place restores the crystal's order."}, "in_the_perfect_crystal": [{"form": "in place of Sc", "r²SCAN": {"site_without_the_guest": {"neighbours": "12 Al at a mean 2.89 Å", "Voronoi_volume_A3": 17.1}, "guest_off_that_site_A": 0.52, "guest_to_neighbours_A": {"Al": [2.5, 2.5, 2.54, 2.75, 2.75, 2.81, 2.83, 2.87, 2.88]}, "guest_Voronoi_volume_A3": 15.7, "largest_move_of_the_host_A": 0.13, "guest_Bader_charge_e": -2.85, "guest_Hirshfeld_moment_muB": 0.0}, "PBEsol": {"guest_Hirshfeld_moment_muB": 0.0}, "RPBE": {"guest_Hirshfeld_moment_muB": 0.0}}], "at_the_interface": [{"form": "in place of Sc, 1.0 Å from the plane", "such_places_per_nm2": 0.86, "r²SCAN": {"site_without_the_guest": {"neighbours": "1 N at a mean 2.09 Å and 10 Al at a mean 3.07 Å", "Voronoi_volume_A3": 19.0}, "guest_off_that_site_A": 0.54, "guest_to_neighbours_A": {"N": [2.45], "Al": [2.46, 2.46, 2.52, 2.55, 2.59, 2.73], "Sc": [3.37, 3.77, 3.83]}, "guest_Voronoi_volume_A3": 15.7, "largest_move_of_the_host_A": 0.52, "guest_Bader_charge_e": -3.51, "guest_Hirshfeld_moment_muB": 0.0, "segregation_energy_eV": -1.27}, "PBEsol": {"guest_Hirshfeld_moment_muB": 0.0}, "RPBE": {"guest_Hirshfeld_moment_muB": 0.0}}, {"form": "in place of Sc, 1.0 Å from the plane", "such_places_per_nm2": 0.86, "r²SCAN": {"site_without_the_guest": {"neighbours": "1 N at a mean 2.09 Å and 10 Al at a mean 3.07 Å", "Voronoi_volume_A3": 19.0}, "guest_off_that_site_A": 0.56, "guest_to_neighbours_A": {"N": [2.45], "Al": [2.46, 2.46, 2.52, 2.55, 2.58, 2.74], "Sc": [3.37, 3.78, 3.82]}, "guest_Voronoi_volume_A3": 15.7, "largest_move_of_the_host_A": 0.52, "guest_Bader_charge_e": -3.51, "guest_Hirshfeld_moment_muB": 0.0, "segregation_energy_eV": -1.23}}, {"form": "in place of Sc, 1.0 Å from the plane", "such_places_per_nm2": 0.86, "r²SCAN": {"site_without_the_guest": {"neighbours": "1 N at a mean 2.10 Å and 10 Al at a mean 3.07 Å", "Voronoi_volume_A3": 19.0}, "guest_off_that_site_A": 0.55, "guest_to_neighbours_A": {"Al": [2.46, 2.46, 2.52, 2.55, 2.59, 2.75], "N": [2.47], "Sc": [3.37, 3.77, 3.84]}, "guest_Voronoi_volume_A3": 15.8, "largest_move_of_the_host_A": 0.53, "guest_Bader_charge_e": -3.48, "guest_Hirshfeld_moment_muB": 0.0, "segregation_energy_eV": -1.23}}, {"form": "in place of Sc, 2.5 Å from the plane (the tightest site)", "such_places_per_nm2": 0.86, "r²SCAN": {"site_without_the_guest": {"neighbours": "12 Al at a mean 2.98 Å and 5 Sc at a mean 4.08 Å", "Voronoi_volume_A3": 18.6}, "guest_off_that_site_A": 1.0, "guest_to_neighbours_A": {"Al": [2.44, 2.53, 2.54, 2.55, 2.58, 2.67, 3.02]}, "guest_Voronoi_volume_A3": 16.6, "largest_move_of_the_host_A": 0.36, "guest_Bader_charge_e": -3.55, "guest_Hirshfeld_moment_muB": 0.0, "segregation_energy_eV": -0.56}}, {"form": "in place of Sc, 2.5 Å from the plane", "such_places_per_nm2": 0.86, "r²SCAN": {"site_without_the_guest": {"neighbours": "12 Al at a mean 2.99 Å and 5 Sc at a mean 4.09 Å", "Voronoi_volume_A3": 18.6}, "guest_off_that_site_A": 0.99, "guest_to_neighbours_A": {"Al": [2.44, 2.53, 2.55, 2.55, 2.58, 2.68, 3.05]}, "guest_Voronoi_volume_A3": 16.7, "largest_move_of_the_host_A": 0.35, "guest_Bader_charge_e": -3.53, "guest_Hirshfeld_moment_muB": 0.0, "segregation_energy_eV": -0.55}}, {"form": "in place of Sc, 3.2 Å from the plane", "such_places_per_nm2": 0.86, "r²SCAN": {"site_without_the_guest": {"neighbours": "11 Al at a mean 2.93 Å and 5 Sc at a mean 4.09 Å", "Voronoi_volume_A3": 18.6}, "guest_off_that_site_A": 0.59, "guest_to_neighbours_A": {"Al": [2.5, 2.58, 2.59, 2.59, 2.81, 2.87, 2.89, 2.89, 3.0, 3.01, 3.11]}, "guest_Voronoi_volume_A3": 15.9, "largest_move_of_the_host_A": 0.7, "guest_Bader_charge_e": -2.78, "guest_Hirshfeld_moment_muB": 0.0, "segregation_energy_eV": -0.45}}, {"form": "off its site, 4.0 Å from the plane, with one Sc site (the roomiest) left empty 2.6 Å away", "such_places_per_nm2": 0.86, "r²SCAN": {"site_without_the_guest": {"neighbours": "1 N at a mean 2.19 Å", "Voronoi_volume_A3": 22.9}, "guest_off_that_site_A": 2.58, "guest_to_neighbours_A": {"Al": [2.49, 2.49, 2.49, 2.7, 2.7, 2.7, 2.82, 2.83, 2.83]}, "guest_Voronoi_volume_A3": 18.2, "largest_move_of_the_host_A": 0.3, "guest_Bader_charge_e": -3.15, "guest_Hirshfeld_moment_muB": 0.0, "segregation_energy_eV": -0.4}}], "lowest_form": {"segregation_energy_eV": {"r²SCAN": -1.27, "PBEsol": -1.17, "RPBE": -1.02}, "agreement": "The methods agree on the sign. In r²SCAN, PBEsol and RPBE the interface binds the guest. They span 0.25 eV, or 20% of the largest."}, "cohesion": {"method": "The cell is parted between its two materials by 13 Å of vacuum, with a dipole correction, and relaxed. The change in the work of separation is the guest's energy on the faces less that in its lowest form at the interface (Rice and Wang's measure), so a positive one strengthens it and a negative one embrittles it. This is ideal brittle parting, with no plasticity, and it matters only as far as the guest gathers there. r²SCAN relaxed 11 of the potential's forms on the faces. The two materials stay joined at the cell's second interface.", "lab_check": "This sort missed its lab check, of the sign of a guest's effect on adhesion. With the guest in the lowest form that counted on either face, r²SCAN (in some cases r²SCAN+rVV10) had the right sign in 12 of 13 cases where it lowers a measured adhesion, and in 6 of 11 where it raises one (3 of 11 before we found values on oxides' faces unsound, and stopped counting them). With the guest kept on the wire's face those were 9 of 13 and 9 of 11. Most of the measurements are loose, and a bare face can be far more reactive than a real one.", "doubts": ["Some of these results are doubtful; see the notes after them."], "with_the_guest_on_the_face_of_the_wire": {"form": "in place of Sc, 0.7 Å beneath the outermost plane of the face of Al3Sc, though open to the vacuum", "r²SCAN": {"site_without_the_guest": {"neighbours": "8 Al at a mean 2.88 Å"}, "guest_off_that_site_A": 0.64, "guest_to_neighbours_A": {"Al": [2.43, 2.51, 2.52, 2.55, 2.68, 2.7, 2.8, 2.86]}, "largest_move_of_the_host_A": 0.38, "guest_Bader_charge_e": -3.42, "guest_Hirshfeld_moment_muB": 0.0, "change_in_work_function_eV": 0.04, "segregation_energy_eV": -1.63}, "PBEsol": {"guest_Hirshfeld_moment_muB": 0.0}, "RPBE": {"guest_Hirshfeld_moment_muB": 0.0}, "change_in_work_of_separation_eV_per_guest": {"r²SCAN": -0.36, "PBEsol": -0.4, "RPBE": -0.33}}, "with_the_guest_on_the_face_of_the_other_material": {"form": "1.2 Å beyond the outermost plane of the face of AlN, with one Sc site left empty on the other face", "r²SCAN": {"site_without_the_guest": {"neighbours": "8 Al at a mean 2.94 Å"}, "guest_to_neighbours_A": {"N": [1.85, 2.0, 2.01]}, "largest_move_of_the_host_A": 0.5, "guest_Bader_charge_e": 1.05, "guest_Hirshfeld_moment_muB": 1.29, "change_in_work_function_eV": -0.29}, "PBEsol": {"guest_Hirshfeld_moment_muB": 1.24}, "RPBE": {"guest_Hirshfeld_moment_muB": 1.24}}, "notes_on_the_results": {"doubts": ["Relaxed again without the guest, the host of the form on the Al3Sc ends in another form, 0.41 eV below the clean parted cell in r²SCAN. The guest's energies there count from that host. If it takes that form only once the guest has gone, they're too high by as much.", "In r²SCAN, PBEsol and RPBE, on the faces, the cell without the guest is magnetic, and the guest can change its moments.", "The clean Al3Sc parts more easily within itself, so this isn't where the joint would break, and its own atoms may also gain by staying on the other face.", "So its faces are metastable, and the value of a guest that disturbs them is unsure by up to about 0.4 eV."]}}, "structure": {"about": "The lowest form at the interface, relaxed in r²SCAN, in Å, from the guest outwards. The interface is normal to z.", "cell": [[11.558, 0.0, 0.0], [-5.779, 10.01, 0.0], [0.436, -1.821, 26.687]], "atoms": "Ru 0.00 0.00 0.00; N -0.62 -0.40 2.33; Al 1.34 -0.70 -1.94; Al -1.62 -0.69 -1.72; Al 0.46 2.43 0.45; Al 2.47 0.30 0.54; Al -0.22 1.68 -1.96; Al 1.35 -2.33 0.45; Al 1.09 -0.90 2.88; Al -1.08 1.36 2.76; Sc -2.84 1.81 0.01; N 2.48 0.37 2.48; N 0.28 2.70 2.34; Sc 0.02 -3.27 -1.88; Al -1.93 -1.68 2.81; Sc 2.77 1.86 -1.87; N 1.55 -2.71 2.35; Al -3.77 -1.40 0.34; N -2.87 1.88 2.17; Al -1.57 -3.79 0.45; Al 2.03 2.16 2.96; N -1.53 -3.51 2.35; Al -0.05 -1.47 -4.26; N -3.75 -1.23 2.26; Al 1.40 1.01 -4.27; Al -1.52 1.01 -4.25; Al -2.89 -3.18 -1.81; Al 2.92 -3.13 -1.89; Al 4.31 -0.53 -1.90; Al 3.26 3.50 0.49; Al -4.39 -0.33 -1.94; Al -1.43 4.18 -1.94; Al 1.36 4.30 -1.71; Al 4.41 -2.03 0.45; Al 0.25 -4.01 2.86; N 1.12 -0.94 4.80; N -1.11 1.39 4.72; Al -4.17 0.60 2.81; Al 4.23 -0.18 2.95; Al -0.23 4.47 2.85; Sc 2.88 -1.46 -4.24; Al -0.66 -0.41 5.29; Sc -2.93 -1.49 -4.23; N 3.35 3.42 2.42; N -1.98 -1.70 4.74; Al 3.32 -3.22 2.92; Sc 0.03 3.51 -4.25; N 4.66 -1.96 2.39; Al -3.33 3.64 2.83; N 2.01 2.16 4.86; Sc 3.27 -4.77 0.34; Al 2.45 0.32 5.32; Al 0.20 2.67 5.30; Al -1.45 -3.97 -4.26; Al 1.46 -3.98 -4.28; Sc -6.12 0.83 0.34; Al 1.56 -2.73 5.33; Al 4.33 1.05 -4.31; Al -4.33 1.08 -4.32; Al -2.87 3.49 -4.28; Al 2.88 3.52 -4.26; N 0.25 -4.03 4.77; Al -4.13 4.29 -1.95; Al -2.87 -4.79 2.89; Al -2.87 1.88 5.30; N -4.18 0.59 4.73; Al -5.69 1.98 -2.08; N 4.24 -0.18 4.83; Al -1.52 -3.48 5.29; N -0.22 4.47 4.76; N -5.99 1.09 2.41; Al -3.75 -1.20 5.31; Sc -0.01 0.20 -6.66; N 3.34 -3.24 4.81; N 3.76 -5.03 2.36; Al -5.40 4.03 0.36; Sc 5.80 -3.07 -1.83; N -3.32 3.66 4.74; N -5.12 4.19 2.30; Al 1.43 -2.30 -6.64; Al -1.46 -2.30 -6.64; Al 3.35 3.44 5.37; Al 2.88 0.19 -6.65; N -0.66 -0.41 7.21; Al -2.90 0.19 -6.65; Al 4.34 -3.99 -4.27; Al 1.43 2.69 -6.65; Al 5.77 -1.43 -4.26; Al -1.45 2.70 -6.64; Al 4.69 -1.97 5.34; N -2.87 -4.79 4.82; Al 6.45 -2.47 2.86; Al -6.44 2.90 2.90; N 2.43 0.31 7.23; N 0.20 2.67 7.20; N 1.56 -2.74 7.23; Al 1.10 -0.97 7.79; Al -1.11 1.37 7.77; N -2.88 1.88 7.22; Al -5.96 1.09 5.29; Sc -5.80 3.59 -4.32; N -1.52 -3.48 7.20; Al -1.98 -1.70 7.77; Al 1.93 2.07 7.70; N -3.76 -1.20 7.22; Al 3.78 -5.05 5.30; Al 4.32 -2.30 -6.64; Al 7.15 -4.19 0.46; Al 4.32 2.69 -6.65; N 6.46 -2.46 4.77; Al -4.35 2.71 -6.67; Al -0.02 5.21 -6.64; N 6.90 -4.26 2.36; Al -5.08 4.20 5.31; N -6.43 2.92 4.83; Al -7.28 4.34 -1.88; Al 0.25 -4.03 7.77; N 3.35 3.43 7.36; Sc 5.77 0.19 -6.69; Al 4.22 -0.17 7.76; N 4.68 -1.97 7.24; Al -4.20 0.59 7.77; Sc 2.87 5.21 -6.62; Sc -2.90 5.21 -6.67; Al -0.21 4.47 7.76; Al 3.34 -3.26 7.76; Al 1.44 -0.62 -9.03; Al -1.46 -0.62 -9.03; Al -0.01 1.87 -9.03; Al -3.29 3.68 7.80; Al 7.20 -3.97 -4.22; N -5.97 1.08 7.20; Al -2.90 -4.68 7.71; Sc -0.01 -3.11 -9.04; N 3.79 -5.05 7.21; Sc 2.89 1.87 -9.04; Sc -2.90 1.87 -9.04; Al 6.89 -4.26 5.31; N -5.05 4.19 7.21; N -1.10 1.38 9.67; N 1.10 -0.98 9.73; Al -2.90 -3.13 -9.01; Al 2.88 -3.12 -9.03; N -1.99 -1.72 9.67; Al 4.33 -0.63 -9.04; N 1.98 2.13 9.62; Al -4.35 -0.63 -9.04; Al 7.20 -2.30 -6.63; Al 1.44 4.37 -9.01; Al -1.45 4.37 -9.03; Al -5.79 5.23 -6.66; Al -0.68 -0.42 10.27; Al -6.33 2.87 7.71; Al 6.44 -2.45 7.80; N 0.25 -4.07 9.67; N 4.18 -0.16 9.66; Al 2.42 0.35 10.28; N -4.22 0.60 9.67; Al 0.23 2.70 10.27; Al 3.35 3.42 9.55; N 3.34 -3.26 9.66; Al 1.58 -2.80 10.27; Al -2.88 1.86 10.27; N 6.88 -4.24 7.21; Al -5.78 1.88 -9.04; N -3.28 3.67 9.73; Al -4.34 4.39 -9.04; Al -1.51 -3.52 10.27; Al -3.75 -1.19 10.27; N -2.88 -4.75 9.62; Sc 5.76 -3.13 -9.04; Al 4.61 -1.95 10.27; Al -0.02 -1.45 -11.44; Al 1.47 1.05 -11.42; Al -1.46 1.05 -11.43; Sc 2.89 -1.45 -11.38; Sc -2.92 -1.45 -11.38; N -6.40 2.89 9.62; Sc 0.01 3.52 -11.38; N 6.43 -2.44 9.74; Al -6.02 1.09 10.27; Al 3.84 -5.00 10.28; Al -1.45 -3.94 -11.38; Al 1.43 -3.93 -11.42; Al -5.09 4.16 10.29; Al -4.33 1.06 -11.43; Al 2.91 3.54 -11.39; Al 4.35 1.05 -11.44; Al -2.89 3.54 -11.43; Al -7.23 4.39 -9.01; N 5.60 -5.52 9.66; Al 4.33 -3.97 -11.44; Al 5.76 -1.48 -11.43; Al -0.99 0.90 12.81; Sc 0.46 -1.56 12.91; Al 1.93 0.91 12.91; Al 6.92 -4.25 10.29; Al -2.46 -1.61 12.82; Sc -5.76 3.57 -11.38; Al 0.44 3.35 12.89; Al 3.38 -1.61 12.84; Al -3.90 0.92 12.81; Al -1.05 -4.08 12.89; Sc -2.50 3.41 12.91; Al 1.87 -4.05 12.85; Al 4.82 0.93 12.88; Sc 3.33 3.40 13.00; Al 7.20 -3.97 -11.39; Al 4.74 -4.14 12.85; Al -5.38 3.44 12.91; Sc 6.25 -1.65 12.91; Al 7.65 -4.15 12.92"}, "run_times": ["relaxations with the learned potential PET-MAD, which propose the guest's sites, 3 runs (108 to 212 atoms): 72 to 727 s each on 16 vCPUs (AMD EPYC, Intel Xeon).", "r²SCAN relaxation, 18 runs (108 to 212 atoms): 79 to 929 s each on 8 vCPUs (AMD EPYC, Intel Xeon, Intel Xeon 6975P-C, Intel Xeon Platinum 8488C).", "r²SCAN single point, with a search for lower electronic states, in the DFT code, 2 runs (108 atoms): 355 to 1,092 s each on 8 vCPUs (AMD EPYC, Intel Xeon).", "PBEsol stresses of the perfect crystal, for its lattice, in the DFT code (4 atoms): 5 s on 16 vCPUs (AMD EPYC).", "PBEsol single point, with a search for lower electronic states, in the DFT code, 2 runs (108 atoms): 122 to 137 s each on 8 vCPUs (AMD EPYC).", "RPBE stresses of the perfect crystal, for its lattice, in the DFT code (4 atoms): 5 s on 16 vCPUs (AMD EPYC).", "RPBE single point, with a search for lower electronic states, in the DFT code, 2 runs (108 atoms): 84 to 166 s each on 8 vCPUs (AMD EPYC).", "r²SCAN single point, with a search for lower electronic states, in the DFT code, 14 runs (212 atoms): 36 to 164 s each on one H100.", "PBEsol single point, with a search for lower electronic states, in the DFT code, 6 runs (212 atoms): 25 to 84 s each on one H100.", "RPBE single point, with a search for lower electronic states, in the DFT code, 6 runs (212 atoms): 24 to 102 s each on one H100.", "r²SCAN relaxation, 21 runs (212 atoms): 31 to 92 s each on one H100."]}